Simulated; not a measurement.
{"formula": "Zr6FeZn2", "space_group": "P-62m", "property": "relaxed structure and formation energy", "method": {"name": "r²SCAN", "program": "dft", "known_error": "On magnetic metals in our tests, it missed measured formation enthalpies by 0.08 eV per atom and volumes by 2% on average. Its competing phases and elements may have used one too. Put on one zero, their energies agreed within 0.13 meV per atom in nine of ten, but about one magnetic run in fifty ended in another state."}, "notes": ["A learned potential took the relaxation's first steps, and DFT finished it. No distortion of lower symmetry was looked for, except any that an order of spins or orbitals brings, so the crystal may be unstable against one.", "The hull is built from a list of measured and predicted phases of these elements, in the same method. Most of those were relaxed by a learned potential and then loosely by DFT, which in a few left the potential's cell as it was.", "In our tests the cohesive energies of 22 transition metals missed by 0.4 eV per atom on average, and a compound carries its elements' errors in proportion.", "The states at the Fermi level are averaged over about 0.1 eV.", "A label such as Zr1 counts that element's sites, in the structure's order.", "The formation energy is relative to ω-Zr (lower in r²SCAN than its usual form), ferromagnetic bcc Fe and hcp Zn.", "Our list of phases has no other structure of this formula, so none was compared.", "r²SCAN puts the magnetic metals Cr, Fe and Co too low in energy beside many of their compounds, so one that has been made can seem unstable, most of all where that element is among its competing phases. In our tests, the formation energies of CoSb, Co₂P, Zr₂Co, HfCo₂, FeGe, FeSi and Cr₃Si lay about 0.1 to 0.2 eV per atom above measured ones, but those of Pt's alloys with Cr or Fe (CrPt₃, FePt, FePt₃ and Fe₃Pt) lay about as far below.", "r²SCAN can give a metal moments that are too large, or that the real one lacks, and can choose the wrong order."], "caution": "Some of these results are doubtful; see the notes after them.", "structure": {"cell": {"a": 7.903, "c": 3.286}, "sites": [["Zr", "3f", 0.3974, 0, 0], ["Zr", "3g", 0.7497, 0, 0.5], ["Fe", "1a", 0, 0, 0], ["Zn", "2d", "1/3", "2/3", 0.5]], "relaxed_in": "r²SCAN", "before_relaxation": {"source": "a calculated one from the Alexandria database", "space_group": "P-62m", "cell": {"a": 7.941, "c": 3.269}, "sites": [["Zr", "3f", 0.3959, 0, 0], ["Zr", "3g", 0.7501, 0, 0.5], ["Fe", "1a", 0, 0, 0], ["Zn", "2d", "1/3", "2/3", 0.5]]}}, "values": {"formation_energy_eV_per_atom": -0.124, "energy_above_hull_meV_per_atom": 52, "cohesive_energy_eV_per_atom": 4.76, "band_gap_eV": 0.0, "states_at_fermi_level_per_eV_per_atom": 1.08, "unenhanced_sommerfeld_coefficient_mJ_per_K2_per_mol_of_atoms": 2.55, "density_g_per_cm3": 6.86, "volume_Å3_per_atom": 19.75, "magnetic_order": "ferromagnetic", "kind_of_order_is_decided_in_this_method": false, "net_moment_μB_per_formula_unit": 0.34, "dimensions_of_bonding": 3, "is_polar": false, "nearest_neighbours_Å": {"Zr–Fe": 2.57, "Zr–Zn": 2.93}, "neighbours": {"Zr1": "4 Zn at 2.93 Å, 1 Fe at 3.14 Å and 8 Zr (4 at 3.20, 2 at 3.23 and 2 at 3.29 Å)", "Zr2": "2 Fe at 2.57 Å (79° apart), 2 Zn at 3.02 Å and 10 Zr at 3.20 to 3.43 Å", "Fe": "9 Zr (6 at 2.57 and 3 at 3.14 Å)", "Zn": "9 Zr (6 at 2.93 and 3 at 3.02 Å) and 2 Zn at 3.29 Å"}, "shortest_distances_of_other_pairs_Å": {"Fe–Fe": 3.29}, "lowest_mixture_of_other_formulas": [{"formula": "ZrZn", "space_group": "Pm-3m", "share_of_atoms": 0.444, "formation_energy_eV_per_atom": -0.322, "structure_is_from": "the Materials Project"}, {"formula": "Zr", "share_of_atoms": 0.389}, {"formula": "ZrFe2", "space_group": "Fd-3m", "share_of_atoms": 0.167, "formation_energy_eV_per_atom": -0.199, "structure_is_from": "the Materials Project"}], "energy_above_that_mixture_meV_per_atom": 52}, "notes_on_the_results": {"notes": ["The relaxed crystal is itself among the listed phases, one from Alexandria.", "The magnetic order is undecided, since the lowest states are too close to rank with confidence."]}, "run_times": {"relaxation_and_ground_state": ["The learned potential PET-OMat, first guess at the structure, which DFT may not use (9 atoms): 13 s on 4 vCPUs (AMD EPYC).", "r²SCAN single point, 11 runs (9 atoms): from 16 s (300 k-points, light settings) to 74 s (720 k-points, spin-polarised) on 4 vCPUs (AMD EPYC), summing to 8.8 min.", "r²SCAN single point, 7 runs (spin-polarised): from 27 s (18 atoms, 150 k-points, light settings) to 4.0 min (36 atoms, 144 k-points, light settings) on 16 vCPUs (AMD EPYC), summing to 9.7 min.", "r²SCAN relaxation, 3 runs (spin-polarised): from 31 s (9 atoms, 300 k-points, 6 steps) to 3.1 min (18 atoms, 360 k-points, 6 steps) on 16 vCPUs (AMD EPYC), summing to 4.2 min.", "r²SCAN relaxation (9 atoms, 275 k-points, 5 steps): 32 s on 4 vCPUs (AMD EPYC).", "r²SCAN single point, 2 runs (18 atoms, spin-polarised, light settings): 2.5 min (150 k-points) and 3.0 min (216 k-points) on 16 vCPUs (AMD EPYC).", "r²SCAN single point with band energies (9 atoms, 735 k-points, bands at 144 k-points, spin-polarised): 37 s on 16 vCPUs (AMD EPYC).", "Together these used 6.0 vCPU-hours."]}}